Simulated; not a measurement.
{"formula": "OsSe2", "space_group": "Pa-3", "property": "relaxed structure and ground state", "method": {"name": "optB86b-vdW", "program": "VASP 6.6.1", "in_general": "The crystal is relaxed with density functional theory in VASP, a plane-wave PAW code, using optB86b-vdW, a nonlocal van der Waals functional, with spin. DFT starts from a learned potential's guess (PET-MAD or PET-OMat) where that lies near the starting structure, and from the starting structure too where the guess goes far. A few collinear magnetic orders are tried wherever a moment survives, and the relaxation keeps the starting symmetry unless such an order lowers it. All this is at 0 K, for perfectly ordered crystals, without zero-point energy, spin–orbit coupling or a Hubbard U. VASP gives the energies, forces and stresses, and our own optimiser moves the atoms and the cell, with the stress corrected for the finite cutoff."}, "structure": {"cell": {"a": 5.993}, "sites": [["Os", "4a", 0, 0, 0], ["Se", "8c", 0.3771, 0.3771, 0.3771]], "relaxed_in": "optB86b-vdW", "starting_structure": "a measured one from the Crystallography Open Database", "before_relaxation": {"space_group": "Pa-3", "cell": {"a": 5.946}, "sites": [["Os", "4a", 0, 0, 0], ["Se", "8c", 0.382, 0.382, 0.382]]}}, "values": {"volume_Å3_per_atom": 17.93, "density_g_per_cm3": 10.75, "formation_energy_eV_per_atom": -0.19, "band_gap_eV": 0.0, "magnetic_order": "none"}, "measured": ["Measured at an unlisted temperature: a = 5.946 Å (Stassen and Heyding, Canadian Journal of Chemistry, 1968; COD 9012407). The relaxed volume is 2.4% larger. In the measured cell, the relaxed fractional coordinates put every atom within 0.05 Å of its measured place. One Se atom's nearest Se in the measured crystal lies at 2.43 Å, and in the relaxed one those two lie 2.55 Å apart. Either the calculation or the measurement may be at fault, since published coordinates are often much less sure than the cell."], "notes_on_the_results": {"notes": ["Relaxed OsSe₂: space group Pa-3, 12 atoms in the primitive cell, 17.93 Å³ per atom, 10.75 g/cm³", "Neighbours: Os has 6 Se at 2.49 Å [OsSe₆ octahedron, angles 85 to 95°]. Se has 3 Os at 2.49 Å and 1 Se at 2.55 Å.", "Formation energy: −0.190 eV per atom, from hcp Os (space group P6_3/mmc) and trigonal Se (space group P3_121).", "Magnetism: no moments. No lower state came from starting with parallel spins.", "Band gap (optB86b-vdW): none, as the valence and conduction bands overlap, by at least 0.25 eV. The density of states at the Fermi level, averaged over about 0.1 eV, is 0.05 per eV per atom."]}, "run_times": {"this_calculation": ["VASP, optB86b-vdW single point, 4 runs (12 atoms): from 21 s (3×3×3 k-mesh, spin-polarised, light settings) to 51 s (108 k-points, spin-polarised, light settings) on 16 vCPUs, summing to 2.4 min.", "The learned potential PET-OMat, finite-difference Hessian to precondition DFT's relaxation (12 atoms): 13 s on 4 vCPUs (AMD EPYC).", "VASP, optB86b-vdW relaxation (12 atoms, 5×5×5 k-mesh, 3 steps): 75 s on 16 vCPUs (AMD EPYC).", "VASP, optB86b-vdW single point with band energies (12 atoms, 250 k-points, bands at 130 k-points): 1.8 min on 16 vCPUs (AMD EPYC).", "Together these used 87 vCPU-minutes."]}}